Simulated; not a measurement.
{"formula": "Rb4PoSe", "space_group": "P4/mmm", "property": "refractive index and optical absorption", "method": {"name": "r²SCAN with spin–orbit coupling, by independent particles, with the shift that would give HSE06's gap without the coupling, and without excitons, local fields or phonons", "program": "dft", "known_error": "In our tests it missed 15 measured gaps of compounds of Tl, Pb or Bi by 0.4 eV on average, mostly too low, and eight refractive indices were 4% too high."}, "notes": ["Each transition is smeared by 0.1 eV, which limits how well an onset is placed.", "The remaining notes are on the crystal's structure and ground state.", "Nearly all the compounds of Po from which the hull is built are copies of like elements' compounds, so a missing competing phase is likelier than usual.", "Without spin–orbit coupling, the gap in r²SCAN+rVV10 of a compound of Pb, Bi or Po can be far wider than the real one, as it is in PbTe and Bi₂Te₃.", "With spin–orbit coupling a gap in r²SCAN+rVV10 is usually too narrow, so it needn't be nearer the real one than the gap without."], "caution": "Some of these results are doubtful; see the notes after them.", "values": {"refractive_index_at_long_wavelengths": 1.93, "electronic_permittivity": 3.71, "refractive_index_at_589_nm": 2.15, "refractive_index_at_589_nm_by_polarisation": {"across c": 2.11, "along c": 2.23}, "birefringence_at_long_wavelengths": 0.015, "birefringence_at_589_nm": 0.117, "abbe_number": null, "onset_of_direct_absorption_at_1_per_μm_eV": 2.05, "onset_above_band_gap_eV": 0.27, "onset_of_direct_absorption_at_10_per_μm_eV": 2.99, "direct_absorption_at_589_nm_per_μm": 1.3, "efficiency_of_an_ideal_solar_cell_0.5_μm_thick_by_direct_absorption_percent": 21.0}, "structure": {"cell": {"a": 5.856, "c": 8.372}, "sites": [["Rb", "4i", 0, 0.5, 0.267], ["Po", "1a", 0, 0, 0], ["Se", "1d", 0.5, 0.5, 0.5]], "relaxed_in": "r²SCAN+rVV10", "starting_structure": "a guess, made by putting other elements into another crystal's structure, with its cell estimated from like compounds, by learned potentials and a fit to DFT's volumes"}, "ground_state": {"method": "r²SCAN+rVV10", "program": "dft", "energy_above_hull_meV_per_atom": 19, "magnetic_order": "none"}, "notes_on_the_results": {"notes": ["Every transition is moved up by 0.35 eV, which without the coupling would make the least direct gap 2.29 eV, as in HSE06. The coupling narrows r²SCAN's least direct gap by 0.51 eV, to 1.43 eV, which the shift makes 1.78 eV. It narrows r²SCAN's band gap by 0.51 eV, and the same change turns the 2.29 eV in HSE06 into 1.78 eV.", "The absorption at 589 nm is rough: near that height above the edge, a sum on this k-mesh without the coupling is up to 60% off the converged absorption. The absorption that is given below without the coupling is the converged one.", "Some polarisation reaches 1 per μm at 1.92 eV, and at 2.12 eV all of them do, a spread of 0.20 eV. By axis, it is first reached at 1.92 eV across c and 2.12 eV along c.", "Up to 9 eV, the mean ε₂, smoothed by 0.1 eV, has peaks of 2.9 at 3.6 eV, 4.5 at 5.4 eV and 2.6 at 7.6 eV.", "Light of 589 nm lies above the direct gap, so the index there is the real part of a complex one, which we haven't tested and which can change fast with the wavelength. The mean index rises by 0.1234 from 656 to 486 nm, for an Abbe number of 9.4, which doesn't count, since the crystal absorbs at or near those wavelengths.", "Sunlight (AM1.5G) offers 20.2 mA/cm² above the band gap of 1.78 eV, of which a film 500 nm thick on a mirror, with no reflection at its front, absorbs 15.5. With only the radiative loss of a perfect absorber with that gap, a film's efficiency would be 21.0%.", "Without the coupling, by the same functional and shift, absorption would reach 1 per μm at 2.58 eV, which is 0.29 eV above its band gap of 2.29 eV; the spread between polarisations would be 0.08 eV; the index at 589 nm would be 2.05; a film's efficiency would be 11.8%."]}, "run_times": {"this_property": ["r²SCAN single point, 2 runs (6 atoms): 7 s (36 k-points) and 15 s (150 k-points) on 4 vCPUs (Intel Xeon).", "r²SCAN single point with band energies, 2 runs (6 atoms, 36 k-points): 20 s (bands at 64 k-points) and 21 s (bands at 31 k-points) on 4 vCPUs (Intel Xeon).", "HSE06 single point with band energies (6 atoms, 32 k-points, bands at 1 k-point): 16 s on 16 vCPUs (Intel Xeon).", "r²SCAN+SOC single point with band energies (6 atoms, 36 k-points, with a search for the band edges over many further k-points): 31 s on 16 vCPUs (AMD EPYC).", "r²SCAN+SOC single point with independent-particle optics (6 atoms, 72 k-points, 4,608-point k-mesh for the optics, 96 empty bands): 33 min on 16 vCPUs (AMD EPYC).", "r²SCAN single point with independent-particle optics (6 atoms, 72 k-points, 4,608-point k-mesh for the optics, 48 empty bands): 3.1 min on 16 vCPUs (Intel Xeon).", "r²SCAN single point with independent-particle optics (6 atoms, 64 k-points, 48 empty bands, k·p interpolation between the k-points): 87 s on 4 vCPUs (Intel Xeon).", "Together these used 9.9 vCPU-hours."]}}